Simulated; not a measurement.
{"formula": "Nb2O5", "space_group": "C2/c", "property": "a dopant's or impurity's charge states, levels and formation energy", "of": {"defect": "Al on Nb's site"}, "series": ["Guests on Nb's site in Nb2O5 (C2/c)", "Al on Nb's site in different crystals"], "results": {"r²SCAN": {"method": {"name": "r²SCAN supercell at one k-point, searched from several starting structures in PBEsol, with more supplied afterwards, corrected for its size, and set against HSE06's band edges, with the energies of the states that are stable or nearly so from a larger supercell of 168 atoms", "program": "VASP 6.6.1 for the supercells and the alignment of the band edges, and our DFT code for the host's permittivities, gap in HSE06 and competing phases, with our own scripts for the search, the relaxations and the size correction", "known_error": "As it's run here, against 16 measured levels of s and p elements on a site (12 in Si or Ge), this method was 0.09 eV off on average, or 7% of the gap (34% at worst), where guessing mid-gap is 31% off. That passed our mark. It gave no value for 2 more. The tests of the method as it's run here weren't blind: the calculation, and our rules for which values count, were refined after results on those cases had been seen, though nothing was fitted to them. Formation energies were checked only for 8 interstitial 3d metals in Si, and were 0.43 eV (16%) from measured ones on average, and mostly too low.", "formation_energies": "They are VASP's, all raised by 0.70 eV, which is our DFT code's difference from it on single points at a charge of −2, each with its own elements. That is because VASP's PAW files here are lighter. At a charge of 0 the shifted energy still lies about 0.17 eV below our DFT code's. The codes' difference can change with the guest's valence and bonds, so at another charge most of that shift may not apply."}, "values": {"host_band_gap_in_HSE06_eV": 4.06, "stable_charges": [0, -2], "further_charges_may_be_stable": true, "transition_levels": [{"charges": "0/-2", "above_valence_band_eV": 1.21, "below_conduction_band_eV": 2.85}], "formation_energy_with_fermi_level_at_valence_band_top_eV": {"0": 3.86, "-1": 5.1, "-2": 6.27}, "formation_energy_with_fermi_level_in_mid_gap_eV": 2.21, "growth_for_these_energies": {"favours_the_defect": "most", "chemical_potentials_from_elements_at_0_K_eV": {"Al": -6.78, "Nb": -7.36}, "in_equilibrium_with": ["O₂ gas at 1000 K and 1 bar", "solid AlNbO₄ from the Materials Project"]}}, "bader_charges": {"method": "Bader's partition of r²SCAN's density in our DFT code, on VASP's structures and spins, in units of e. They are usually much smaller than formal charges.", "by_the_cell's_charge": {"0": {"guest": 2.61, "atom_that_it_replaces": 2.88, "nearest_neighbours": [{"element": "O", "count": 6, "mean_charge": -1.17, "in_the_perfect_crystal": -1.17}]}, "−2": {"guest": 2.61, "atom_that_it_replaces": 2.88, "nearest_neighbours": [{"element": "O", "count": 6, "mean_charge": -1.26, "in_the_perfect_crystal": -1.17}]}}}, "second_code": {"method": "Our DFT code repeated the stable states in r²SCAN as single points on VASP's structures and spins, with its own PAW files and its own energies of the elements. It then searched each for a lower electronic state, with the spin free and the atoms held. The structures, the band edges, any change in a larger supercell and any hydrogen-like estimate are taken from the first calculation, so those aren't checked.", "levels_above_valence_band": {"(0/−2)": {"VASP_eV": 1.21, "dft_eV": 1.12, "difference_as_percent_of_the_gap": -2.1}}, "formation_energy_from_the_elements_in_mid_gap": {"dft_eV": 2.79, "difference_as_percent": 33.7}, "search_by_charge": {"0": "It found no state more than 0.05 eV lower.", "−2": "It found no state more than 0.05 eV lower."}}}, "HSE06": {"method": {"name": "HSE06 supercell at one k-point, with the atoms relaxed from where r²SCAN left them after a search in PBEsol, and from the structures that were supplied afterwards, and corrected for its size, with r²SCAN's changes of energy in a larger supercell of 168 atoms", "program": "Our DFT code, after the semilocal runs in VASP 6.6.1, with our own scripts for the search, the relaxations and the size correction", "known_error": "As it's run here, against 18 measured levels of s and p elements on a site (13 in Si or Ge), this method was 0.08 eV off on average, or 9% of the gap (36% at worst), and mostly too high, where guessing mid-gap is 32% off. That passed our mark. The tests of the method as it's run here weren't blind: the calculation, and our rules for which values count, were refined after results on those cases had been seen, though nothing was fitted to them."}, "values": {"host_band_gap_eV": 4.08, "stable_charges": [0, -2], "further_charges_may_be_stable": true, "transition_levels": [{"charges": "0/-2", "above_valence_band_eV": 1.24, "below_conduction_band_eV": 2.85}]}}, "DD-RSH-CAM": {"method": {"name": "DD-RSH-CAM supercell at one k-point, with the atoms relaxed from where r²SCAN left them after a search in PBEsol, and from its own state with a further hole, and from the structures that were supplied afterwards, and corrected for its size, with r²SCAN's changes of energy in a larger supercell of 168 atoms", "program": "Our DFT code, after the semilocal runs in VASP 6.6.1, with our own scripts for the search, the relaxations and the size correction", "known_error": "As it's run here, against 16 measured levels of s and p elements on a site (13 in Si or Ge), this method was 0.10 eV off on average, or 10% of the gap (42% at worst), and mostly too high, where guessing mid-gap is 31% off. That passed our mark. It gave no value for 2 more. The tests of the method as it's run here weren't blind: the calculation, and our rules for which values count, were refined after results on those cases had been seen, though nothing was fitted to them."}, "values": {"host_band_gap_eV": 4.82, "stable_charges": [0, -2], "further_charges_may_be_stable": true, "transition_levels": [{"charges": "0/-2", "above_valence_band_eV": 1.98, "below_conduction_band_eV": 2.84}]}}}, "formation_energy_from_the_elements_in_mid_gap": {"about": "The guest comes from its element at 0 K, and any atom that it replaces returns to its own, so no compound limits their chemical potentials. The Fermi level is in the middle of HSE06's gap, and each method has its own lowest charge there. The elements have r²SCAN's structures and magnetic orders in each method, but for weak moments and moves worth under 0.05 eV, and any change that r²SCAN found in a larger supercell is added in each, unless the notes on HSE06 say otherwise. Unless it's noted otherwise, the r²SCAN and rev-vdW-DF2 values are VASP's, shifted by our DFT code's difference from it on single points in r²SCAN. The HSE06 value comes from the same code and supercells as its levels, with no dispersion forces. The rev-vdW-DF2 value comes from single points in VASP on r²SCAN's structures and spins, at each charge within 0.5 eV of the lowest in r²SCAN. HSE06's and rev-vdW-DF2's formation energies haven't been checked against measurements. HSE06's value rests on elemental Nb, and a hybrid is poorly suited to a metal with partly filled d bands. The shift of VASP's values is 0.70 eV upwards.", "r²SCAN": {"program": "VASP, shifted towards our DFT code", "charge": -2, "energy_eV": 2.79}, "HSE06": {"program": "our DFT code", "charge": -2, "energy_eV": 2.92, "by_charge_with_fermi_level_at_valence_band_top_eV": {"0": 4.53, "−2": 7.0}}, "rev-vdW-DF2": {"program": "VASP, shifted towards our DFT code", "charge": -2, "energy_eV": 2.5}, "agreement": {"on_the_sign": "they agree", "spread_eV": 0.42, "spread_as_percent_of_the_mean_size": 15}}, "explaining_quantities": {"about": "These are for the first supercell, and the charges that came out stable, except those whose energy is only an estimate. Each functional relaxes from the last one's structure, and stops once it's predicted to gain under 8 meV more (16 in r²SCAN, after its first step), so distances may be a few hundredths of an Å off its own minimum, or still the last one's. One k-point can split bonds that should be equal, by as much as 6% for a soft centre in a narrow gap, and so a splitting of that size doesn't show a real distortion. A guest's move off its site may be false too. Orbitals are Kohn–Sham ones at the supercell's one k-point, which misses the band edges, and count from that functional's own valence-band top with no correction for the cell's charge, so they aren't transition levels. The nearest atoms needn't all be bonded.", "host_band_edges_on_r²SCAN's_structure_with_the_mean_potentials_aligned": {"r²SCAN": {"valence_band_top_eV": 0.0, "conduction_band_bottom_eV": 3.01}, "HSE06": {"valence_band_top_eV": -0.7, "conduction_band_bottom_eV": 3.36}}, "host_static_permittivity_in_r²SCAN_principal_values": [17.1, 30.3, 58.0], "r²SCAN": {"moments_and_shares": "within VASP's atomic spheres", "nearest_atoms_of_the_replaced_atom_Å": {"O": [1.82, 1.93, 1.96, 2.06, 2.13, 2.23]}, "by_charge": {"0": {"nearest_atoms_Å": {"O": [1.85, 1.92, 1.95, 1.96, 1.97, 2.05]}, "guest_off_its_site_Å": 0.24, "largest_move_of_a_host_atom_Å": 0.87, "the_cell's_moment_μB": 0, "highest_filled_orbital": {"eV": 0.66, "percent_on_the_guest": 0}, "lowest_empty_orbital": {"eV": 2.98, "percent_on_the_guest": 0}}, "-2": {"nearest_atoms_Å": {"O": [1.85, 1.87, 1.93, 1.95, 1.96, 2.0]}, "guest_off_its_site_Å": 0.18, "largest_move_of_a_host_atom_Å": 0.3, "the_cell's_moment_μB": 0, "highest_filled_orbital": {"eV": 0.02, "percent_on_the_guest": 0}, "lowest_empty_orbital": {"eV": 3.08, "percent_on_the_guest": 0}}}}, "HSE06": {"moments_and_shares": "Hirshfeld's and Voronoi's, in our DFT code", "nearest_atoms_of_the_replaced_atom_Å": {"O": [1.78, 1.91, 1.94, 2.07, 2.12]}, "by_charge": {"0": {"no_atom_moved_in_this_functional": true, "nearest_atoms_Å": {"O": [1.85, 1.87, 1.95, 2.02, 2.06]}, "guest_off_its_site_Å": 0.19, "largest_move_of_a_host_atom_Å": 0.69, "the_cell's_moment_μB": 0, "highest_filled_orbital": {"eV": 0.0, "percent_on_the_guest": 0}, "lowest_empty_orbital": {"eV": 4.28, "percent_on_the_guest": 0}}, "-2": {"nearest_atoms_Å": {"O": [1.85, 1.89, 1.96, 1.98, 2.0, 2.02]}, "guest_off_its_site_Å": 0.17, "largest_move_of_a_host_atom_Å": 0.29, "the_cell's_moment_μB": 0, "highest_filled_orbital": {"eV": -0.04, "percent_on_the_guest": 0}, "lowest_empty_orbital": {"eV": 4.25, "percent_on_the_guest": 0}}}}, "DD-RSH-CAM": {"moments_and_shares": "Hirshfeld's and Voronoi's, in our DFT code", "nearest_atoms_of_the_replaced_atom_Å": {"O": [1.77, 1.9, 1.94, 2.06, 2.12]}, "by_charge": {"0": {"nearest_atoms_Å": {"O": [1.84, 1.86, 1.89, 1.9, 1.97, 2.08]}, "guest_off_its_site_Å": 0.33, "largest_move_of_a_host_atom_Å": 0.17, "the_cell's_moment_μB": 2, "moment_on_the_guest_μB": 0.03, "highest_filled_orbital": {"eV": -0.13, "percent_on_the_guest": 0}, "lowest_empty_orbital": {"eV": 3.83, "percent_on_the_guest": 1}}, "-2": {"nearest_atoms_Å": {"O": [1.84, 1.89, 1.95, 1.99, 2.0, 2.01]}, "guest_off_its_site_Å": 0.17, "largest_move_of_a_host_atom_Å": 0.31, "the_cell's_moment_μB": 0, "highest_filled_orbital": {"eV": -0.06, "percent_on_the_guest": 0}, "lowest_empty_orbital": {"eV": 5.01, "percent_on_the_guest": 0}}}}}, "structure": {"host": {"relaxed_in": "r²SCAN", "relaxed_by": "our DFT code", "cell": {"a": 12.795, "b": 4.893, "c": 5.577, "beta": 104.55}, "sites": [["Nb", "8f", 0.1403, 0.2423, 0.2512], ["O", "4e", 0, 0.1056, 0.25], ["O", "8f", 0.1099, 0.4453, 0.9734], ["O", "8f", 0.2055, 0.07, 0.6279]], "starting_structure": "a measured one from the Crystallography Open Database"}, "defect_in_r²SCAN": {"supercell_vectors_Å": [[6.397, -7.339, 0.03], [-7.823, -2.446, 5.362], [-4.971, -7.339, -5.421]], "the_16_nearest_atoms_from_the_guest_by_charge_Å": {"0": [["O", -1.69, -0.75, -0.12], ["O", -0.71, 1.48, 0.98], ["O", 1.69, 0.89, 0.4], ["O", 0.3, -0.82, 1.76], ["O", 0.99, -1.44, -0.91], ["O", -0.6, 1.08, -1.64], ["O", -2.0, 1.43, -1.53], ["Nb", 2.1, 0.1, 2.46], ["Nb", -3.41, -0.13, -0.26], ["O", 2.85, -1.42, 1.33], ["Nb", -0.7, -2.36, 2.44], ["O", 2.33, 1.51, -2.21], ["Nb", -0.71, 2.5, 2.46], ["O", 0.96, 3.34, -0.88], ["Nb", 2.7, -2.35, -0.22], ["O", -1.1, -1.63, -3.01]], "-2": [["O", -0.05, 0.91, -1.61], ["O", -1.74, -0.69, -0.14], ["O", -0.75, 1.48, 0.99], ["O", 0.93, -1.52, -0.79], ["O", 1.69, 0.85, 0.49], ["O", 0.22, -0.82, 1.8], ["Nb", 2.01, 0.07, 2.54], ["O", 2.76, -1.47, 1.41], ["Nb", -3.47, -0.09, -0.18], ["Nb", -0.76, -2.37, 2.52], ["O", -1.19, -1.67, -2.89], ["O", 0.93, 3.33, -0.79], ["O", -2.94, 1.52, -1.33], ["Nb", 0.53, 2.28, -2.69], ["Nb", 2.62, -2.42, -0.14], ["Nb", 2.71, 2.38, -0.12]]}}}, "notes": {"on all the methods": ["Charges from 0 to −2 were calculated, in a supercell of 70 atoms whose images lie 9.7 Å apart. There, at one mean-value k-point, away from Γ, VASP relaxed 74 defect structures with PBEsol, and then, with r²SCAN, the best at each charge that the defect held. A relaxation stops, often at its first step in the second functional, once it is predicted to gain under 4 meV more in the first or 8 meV in the second (16 after its first step), and that gain is counted. One that runs out of steps may have up to 50 meV left. The size correction (after Kumagai and Oba) uses a static permittivity of 17 to 58 by axis. Of the structures in PBEsol, 28 began from random distortions, at charges of 0, −1 and −2. Where PBEsol left other forms near the best there, the lowest few were relaxed in r²SCAN too. Last, at 0, 16 in PBEsol began with two of the host's O atoms joined, which led to a lower state at a charge of 0. That stage, with its finds carried to nearby charges, lowered the first supercell's own state by 0.12 eV at 0. After all that, one more structure was supplied, since other runs of ours suggested a lower state or a further stable charge. At 0 there was one from an earlier pass of this study, which the present one had replaced or dropped. That one was relaxed in r²SCAN in the first supercell and, if it was sound there, in the larger one, which decides. At 0 it gave no clearly lower state that is counted in r²SCAN.", "No run was made at a positive charge, since the search stops where PBEsol shows no level of the defect's own for more holes, so such a state isn't ruled out.", "Only the nearest neighbours are listed, so longer bonds may be left out.", "Every value leaves out spin–orbit coupling, which in r²SCAN hardly changes the host's gap.", "The host was relaxed with its symmetry kept. On a coarser k-mesh that both codes took, VASP's gap with the supercell's PAW files differs from our DFT code's in HSE06 by −0.085 eV (−2.1%), and in DD-RSH-CAM by −0.088 eV (−1.8%). The conduction-band bottom is set by our DFT code's gap, so depths below it from VASP's cells would change by as much against VASP's own.", "DD-RSH-CAM's share of exact exchange comes from the electronic permittivity in r²SCAN, and wasn't made self-consistent. Fitted to the screening in the random-phase approximation on r²SCAN's bands, its inverse range is 1.41 Å⁻¹.", "The search can still miss a lower structure. In 91 settled defects of a random sample, twelve further random starting structures at each charge that they held lowered the least energy at some Fermi level by over 0.1 eV in 11, in r²SCAN's first supercell. The median of those falls was 0.4 eV (17% of the gap), and the largest 1.9 eV. Counting unstable charges too, 27 of 424 states fell by over 0.1 eV. This record's values include no such further random structures.", "At a charge of 0, the search's last stage replaced its earlier state, for a gain of under 0.5 eV. That earlier state could still be the lower in a larger supercell or a hybrid.", "To scale any error here, 0.1 eV is 2.5% of this crystal's gap in HSE06. The tests and other runs of ours that the methods' notes cite mostly used earlier builds of the programs."], "on r²SCAN": ["Aligned by the mean electrostatic potential, HSE06's valence-band top lies 0.70 eV below r²SCAN's, and its conduction-band bottom 0.35 eV above r²SCAN's, whose gap is 3.01 eV with the supercell's settings. Unless it is said below, a deep level stays put while those edges move, so its depth changes by that edge's shift.", "With r²SCAN, VASP also relaxed the states that are stable or nearly so in a larger supercell, of 168 atoms whose images lie 12.8 Å apart, and corrected them likewise. That changed their energies by +0.03 eV at 0, +0.04 eV at −1 and +0.09 eV at −2. The results include those changes, while the structures and the relaxation that follows a capture are the first cell's. Any other charge takes the change of the nearest one that was repeated. Counting from the valence-band top, the first cell alone gave (0/−2) at 1.18 eV.", "The level (0/−2) takes more than one electron at once, but there the charge −1 lies 0.04 eV higher, so near that a negative U isn't shown.", "At a charge of −2, it has 6 O at 1.85 to 2.00 Å, where Nb had 5 O at 1.80 to 2.13 Å. At a charge of 0, it has 6 O at 1.85 to 2.05 Å, where Nb had 5 O at 1.80 to 2.13 Å, and one O atom has moved 0.9 Å towards the defect's site, and two O have formed a bond of 1.45 Å.", "At a charge of 0 the defect can capture an electron from the conduction-band bottom, which frees 2.82 eV. Its luminescence isn't settled, since with the atoms held the charge of −1 didn't stay on the defect, so these numbers are only for information. The atoms then move, by 6.7 amu^½ Å in mass-weighted distance, and give 2.71 eV to phonons, so the emission peaks at 0.11 eV. Of that relaxation, 0.18 eV is the correction for the cell's size, mostly for the ions' polarisation beyond it. The motion and its forces are only those within the cell. By the forces that set off that motion, the phonons' mean energy is 16 meV, and so the Huang–Rhys factor is 167. That makes the band 0.49 eV wide at half its height in the cold, and 0.90 eV at 300 K. The two states' parabolas cross 0.00 eV up, which is the classical barrier to capture without light. Any error in HSE06's gap passes into these energies. This capture is at the level (0/−1), 1.24 eV above the valence-band top and 2.82 eV below the conduction-band bottom. That isn't among the levels above, since the state at a charge of −1 misses being stable by 0.04 eV where it comes nearest. In that state, with one unpaired electron and 64% of the atoms' spin on one O, it has 6 O at 1.84 to 1.98 Å, where Nb had 5 O at 1.80 to 2.13 Å.", "O₂ is taken as no richer than at 1000 K and 1 bar, and all else is at 0 K. With the Fermi level less than 0.92 eV below the conduction-band bottom its energy is below zero, so it would form until it had pushed the Fermi level back.", "In such a compound of Nb, HSE06's gap may be too wide as well as too narrow, and the levels' depths err with it. The edges' error also passes into the formation energies of charged states, and of those with a shallow or localised carrier.", "The chemical potentials rest on energies at 0 K in r²SCAN, by our DFT code, of the elements, the host and any competing phases, each relaxed within its symmetry and searched for lower magnetic states in small cells. Those phases were picked from lists of known and predicted crystals by earlier calculations and learned potentials' estimates, so one may have been missed. Unmeasured cells that seem to be only the host with a little of the guest weren't counted.", "Between the charges 0 and −2 this Al's Bader charge changes by only 0.01 e, so the carriers that make that difference probably lie mostly on the host's atoms.", "This Al has no valence electron left to give once the defect's charge is −2, so at 0 the further holes are on the host's atoms."], "on HSE06": ["Our DFT code then relaxed the perfect cell and four of the defect's structures in HSE06, on the same lattice. The perfect cell's atoms moved by up to 0.11 Å, which gained 1.05 eV, and the defect's structures were given the same moves beforehand. The valence-band top and the gap of 4.08 eV are HSE06's by our DFT code for the crystal's own cell, whose atoms were relaxed likewise, but on a k-mesh and with its symmetry kept. That widened the gap by 0.02 eV.", "At each structure's end our DFT code searched for a lower electronic state, with the net spin free. The atoms were held in that search, so it can miss a state that is lower only once they have moved. For the states that count it found none more than 0.03 eV lower.", "Last, this hybrid relaxed the defect straight from each supplied structure. At 0 that gave the state that counts, whose gain on relaxing is from there.", "With r²SCAN, VASP also relaxed the states that are stable or nearly so in a larger supercell, of 168 atoms whose images lie 12.8 Å apart, and corrected them likewise. That changed their energies by +0.03 eV at 0, +0.04 eV at −1 and +0.09 eV at −2. HSE06 wasn't run in that cell, and its energies at those charges are given the same changes. Any other charge takes the change of the nearest one that was repeated. But the hybrid's state takes +0.07 eV at 0 instead, which is r²SCAN's change for another of its structures or spins.", "As the Fermi level rises through the gap, the defect's charge goes from 0 to −2. (0/−2) lies 1.24 eV above the valence-band top and 2.85 eV below the conduction-band bottom. It takes more than one electron at once (negative U), and there the charge −1 lies 0.10 eV higher. No positive state was found to be stable in the gap.", "Counting from the valence-band top, the study from r²SCAN's energies, in HSE06's gap of 4.06 eV on r²SCAN's structure, has (0/−2) at 1.21 eV.", "At a charge of −2, it has 6 O at 1.85 to 2.02 Å, where Nb had 5 O at 1.76 to 2.13 Å. At a charge of 0, it has 6 O at 1.80 to 2.06 Å, where Nb had 6 O at 1.76 to 2.22 Å, and two O have formed a bond of 1.46 Å.", "The defect's own relaxation in HSE06 gained 0.00 eV at 0, 0.21 eV at −1 and 0.13 eV at −2.", "The following capture's numbers are only for information, and aren't settled, since one of its two states isn't counted as stable. At a charge of 0 the defect can capture an electron from the conduction-band bottom, which frees 2.74 eV. Its luminescence isn't settled, since with the atoms held the charge of −1 didn't stay on the defect, so these numbers are only for information. The atoms then move, by 6.6 amu^½ Å in mass-weighted distance, and give 2.92 eV to phonons, which is more than that, so it gives off no light. Of that relaxation, 0.14 eV is the correction for the cell's size, mostly for the ions' polarisation beyond it. The motion and its forces are only those within the cell. By the forces that set off that motion, the phonons' mean energy is 12 meV, and so the Huang–Rhys factor is 251. The two states' parabolas cross 0.00 eV up, which is the classical barrier to capture without light. Any error in HSE06's gap passes into these energies. This capture is at the level (0/−1), 1.34 eV above the valence-band top and 2.74 eV below the conduction-band bottom. That isn't among the levels above, since the state at a charge of −1 misses being stable by 0.10 eV where it comes nearest. In that state, with one unpaired electron and 82% of the atoms' spin on one O, it has 6 O at 1.85 to 2.04 Å, where Nb had 5 O at 1.76 to 2.13 Å, and lies 0.3 Å off the site.", "In such a compound of Nb, HSE06's gap may be too wide as well as too narrow, and the levels' depths err with it.", "This Al has no valence electron left to give once the defect's charge is −2, so at 0 the further holes are on the host's atoms."], "on DD-RSH-CAM": ["Our DFT code then relaxed the perfect cell and five of the defect's structures in DD-RSH-CAM, on the same lattice. The perfect cell's atoms moved by up to 0.15 Å, which gained 1.89 eV, and the defect's structures were given the same moves beforehand. The valence-band top and the gap of 4.82 eV are DD-RSH-CAM's by our DFT code for the crystal's own cell, whose atoms were relaxed likewise, but on a k-mesh and with its symmetry kept. That hardly changed the gap. DD-RSH-CAM's share of exact exchange falls from 100% at short range to 18% at long range, which is the inverse of the crystal's electronic permittivity, and is half way between at 0.3 Å. Where a band edge is made of d levels whose shell isn't full, DD-RSH-CAM's gap can be far too wide: by 1 to 3 eV in the monoxides from MnO to NiO (Liu et al., 2020, J. Phys.: Condens. Matter 32, 015502). In our tests it is 0.7 eV too wide in TiO₂, whose shell is empty, and in LiCoO₂, whose cobalt has no moment, it is 6.5 eV where HSE06 gives 4.2.", "At each structure's end our DFT code searched for a lower electronic state, with the net spin free. The atoms were held in that search, so it can miss a state that is lower only once they have moved. For the states that count it found none more than 0.03 eV lower.", "At a charge of 0 the defect was also relaxed from this hybrid's state at a charge of −1, with a further hole put on another O nearby, which gave the state that counts, whose gain on relaxing is from there. It takes the larger supercell's change at −1, whatever is said of its own charge. Last, this hybrid relaxed the defect straight from each supplied structure. At 0 that gave no clearly lower state that is counted.", "With r²SCAN, VASP also relaxed the states that are stable or nearly so in a larger supercell, of 168 atoms whose images lie 12.8 Å apart, and corrected them likewise. That changed their energies by +0.03 eV at 0, +0.04 eV at −1 and +0.09 eV at −2. DD-RSH-CAM wasn't run in that cell, and its energies at those charges are given the same changes. Any other charge takes the change of the nearest one that was repeated.", "As the Fermi level rises through the gap, the defect's charge goes from 0 to −2. (0/−2) lies 1.98 eV above the valence-band top and 2.84 eV below the conduction-band bottom. It takes more than one electron at once, but there the charge −1 lies 0.01 eV higher, so near that a negative U isn't shown. No positive state was found to be stable in the gap.", "Counting from the valence-band top, the study from r²SCAN's energies, in HSE06's gap of 4.1 eV, has (0/−2) at 1.21 eV. That puts (0/−2) 2.86 eV below HSE06's conduction-band bottom.", "At a charge of −2, it has 6 O at 1.84 to 2.01 Å, where Nb had 5 O at 1.75 to 2.12 Å. At a charge of 0, with two unpaired electrons and 86% of the atoms' spin on two O, it has 6 O at 1.84 to 2.08 Å, where Nb had 5 O at 1.75 to 2.12 Å, and lies 0.3 Å off the site.", "The defect's own relaxation in DD-RSH-CAM gained 0.67 eV at 0, 0.31 eV at −1 and 0.19 eV at −2.", "The following capture's numbers are only for information, and aren't settled, since one of its two states isn't counted as stable. At a charge of 0 the defect can capture an electron from the conduction-band bottom, which frees 2.83 eV. The atoms then move, by 3.6 amu^½ Å in mass-weighted distance, and give 1.45 eV to phonons, so the emission peaks at 1.37 eV. Of that relaxation, 0.33 eV is the correction for the cell's size, mostly for the ions' polarisation beyond it. The motion and its forces are only those within the cell. By the forces that set off that motion, the phonons' mean energy is 58 meV, and so the Huang–Rhys factor is 25. That makes the band 0.68 eV wide at half its height in the cold, and 0.76 eV at 300 K. The two states' parabolas cross 0.32 eV up, which is the classical barrier to capture without light. Any error in DD-RSH-CAM's gap passes into these energies. This capture is at the level (0/−1), 1.99 eV above the valence-band top and 2.83 eV below the conduction-band bottom. That isn't among the levels above, since the state at a charge of −1 misses being stable by 0.01 eV where it comes nearest. In that state, with one unpaired electron and 86% of the atoms' spin on one O, it has 6 O at 1.84 to 2.06 Å, where Nb had 5 O at 1.75 to 2.12 Å, and lies 0.3 Å off the site.", "The search can miss holes that are trapped on separate anions, and the hybrid was given a further start for them only where its notes say so, on one choice of atoms. So a state with several holes may lie lower than any here, by some tenths of an eV or more, which would move or add levels on the valence band's side.", "A further hole began with its spin parallel to the others. "]}, "run_times": ["HSE06 single point, with a search for lower states, in our DFT code, 2 runs (70 atoms): 511 to 568 s each on 8 vCPUs (AMD EPYC, Intel Xeon).", "HSE06 relaxation, with a search for lower states, in our DFT code, 5 runs (70 atoms): 240 to 1,268 s each on 8 vCPUs (AMD EPYC, Intel Xeon).", "HSE06 band edges of the host in our DFT code (14 atoms): 23 s on 16 vCPUs (AMD EPYC).", "HSE06 relaxation of the host's own cell in our DFT code (14 atoms): 71 s on 8 vCPUs (AMD EPYC).", "HSE06 band edges of the host in our DFT code (14 atoms): 105 s on 8 vCPUs (Intel Xeon).", "DD-RSH-CAM single point, with a search for lower states, in our DFT code, 2 runs (70 atoms): 468 to 895 s each on 8 vCPUs (AMD EPYC).", "DD-RSH-CAM relaxation, with a search for lower states, in our DFT code, 6 runs (70 atoms): 615 to 2,590 s each on 8 vCPUs (AMD EPYC, Intel Xeon).", "DD-RSH-CAM band edges of the host in our DFT code (14 atoms): 26 s on 16 vCPUs (AMD EPYC).", "DD-RSH-CAM relaxation of the host's own cell in our DFT code (14 atoms): 243 s on 8 vCPUs (Intel Xeon).", "DD-RSH-CAM band edges of the host in our DFT code (14 atoms): 176 s on 8 vCPUs (Intel Xeon).", "HSE06 single point of a reference in our DFT code, 2 runs (1 atoms): 11 to 20 s each on 8 vCPUs (AMD EPYC).", "r²SCAN single point, with a search for lower states, in our DFT code, 3 runs (70 atoms): 56 to 67 s each on 8 vCPUs (AMD EPYC, Intel Xeon).", "r²SCAN single point of a reference in our DFT code, 2 runs (1 atoms): 3 to 5 s each on 8 vCPUs (AMD EPYC)."]}